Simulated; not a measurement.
{"property": "capture of carriers at a defect's level", "host": "α-quartz SiO₂", "formula": "SiO2", "space_group": "P3_221", "defect": "Ga on a site of Si next to P on a site of Si", "symbol": "Ga_Si–P_Si", "level": "(+1/0)", "series": ["Capture at the levels of Ga_Si–P_Si in α-quartz SiO₂", "Capture at the (+1/0) level of Ga_Si in α-quartz SiO₂, alone and with a neighbouring defect", "Capture at the (+1/0) level of P_Si in α-quartz SiO₂, alone and with a neighbouring defect"], "method": "Every value is calculated by DFT, and not measured, in our plane-wave PAW DFT code. Each is under its method's name: the screened hybrid HSE06; DD-r²SCAN, which is r²SCAN with a share of 1/ε∞ = 0.417 of unscreened exact exchange; the middle-range hybrid HISS; or plain r²SCAN, whose gap is too narrow. The cell has 144 sites, on r²SCAN's lattice, with one mean-value k-point and smooth cutoffs centred on 510 eV (HSE06 and HISS) and 540 eV (DD-r²SCAN and r²SCAN). Each charge's start came from a search of many sites, shapes and spins in r²SCAN and HSE06, on an earlier build. HSE06 relaxed those starts. To find two states that a downhill path joins, one charge's structure is then given the other charge and relaxed. Each method relaxed both states at those spins, and followed each along the line through the minima, with closed shells kept unpolarised. Lower electronic states were searched for at both minima's structures, and not at the other points. The points take a looser SCF tolerance than the default, which moved a test's energy by under 0.2 meV. Where the carrier leaves its orbital on the defect, the difference of the two curves is extended as a straight line. Levels have Kumagai and Oba's correction (Phys. Rev. B 89, 195205), and count from that method's own band edges. The ions beyond the cell are added, as a second vibration that a point charge displaces, to the relaxation energies, Huang–Rhys factors, light, barriers and cross-sections. Cross-sections follow Alkauskas, Yan and Van de Walle (Phys. Rev. B 90, 075202), on each method's anharmonic curves. All take HSE06's electron–phonon coupling with the bands within 26 meV of the edge, uncorrected for the cell's charge, and a point charge's Sommerfeld factor at HSE06's harmonic mean mass. That analysis is by our own code. There is no spin–orbit coupling, dispersion term, vibrational entropy or narrowing of the gap by vibrations.", "lab_check": {"result": "This kind missed most of the marks that were set before it was compared with measurements. Only its levels passed. The figures are HSE06's, mostly for Si, Ge and GaN, and no gate oxide or silicon nitride was checked.", "levels": "Passed in HSE06 and DD-r²SCAN, and missed in the other two. 55 of 57 were found, and missed by 0.13 eV on average (10% of the gap), and by up to 0.67. DD-r²SCAN's missed by 0.13, HISS's by 0.18 and r²SCAN's by 0.28. Differences within a host missed by 0.14 eV, which is 90% of their mean size, though those over 0.2 eV had the right sign in 93% of pairs. The only three in oxides (Ga₂O₃ and ZnO) were all about 0.4 eV too shallow (34 to 71% of their depth). HSE06's gaps of GaN and AlN are 8% too narrow, and the other hybrids' 5 to 16% too wide. Oxides' gaps may be further off.", "relaxation_energies": "Missed. 20 were too large by 0.17 eV on average (53% of the measured mean), as an offset and not a factor, and the other hybrids' were larger still. In GaN about 0.07 eV of that comes from how the measured ones are defined. Changes within a host were good to 28%, and those over 0.1 eV had the right sign in 96% of pairs. Ten phonon energies were 37% too low, largely as they leave out the ions beyond the cell.", "light": "Missed. All 16 energies were too low, by 0.45 eV on average (17%; DD-r²SCAN's missed by 12% and HISS's by 11%) and by up to 1.3 in ZnO, though changes over 0.2 eV within a host all had the right sign. Ten widths in GaN were within 11% on average, but their order was unreliable.", "cross_sections": "Missed badly. 30 of 44 got a value. The 16 that release under three times their relaxation energy were off by a median factor of 10, and by up to 10⁵. The other 14 were off by a median factor of about 6,000, and by up to 10¹⁰ or more, nearly all too low, as were all 7 at attractive centres.", "barriers": "Missed. The cross-sections' own had a value for only 11, which missed by 0.02 eV on average, or as much as their size. Of the 16 classical barriers on the curves, 8 were under 0.1 eV, and the rest were 0.12 to 2.3 eV. So a high barrier or a small cross-section here doesn't show that the real capture is slow."}, "known_error": "A random sample, of 69 levels of 25 defects, was repeated in HSE06 in a cell about twice as large, at one k-point. In gaps over 2 eV the levels moved by 0.3% of the gap on average, the relaxation energies by 1.5% of their mean and the barriers by 5% of theirs. In narrower gaps those were 1.3%, 7% and 27%, the last mostly in a few cases. Cross-sections typically moved under twofold, but at worst by over 10⁵ (in Ge). By the later, fuller set of those repeats, about one in nine distances between the minima, and one in seven Huang–Rhys factors, moved by 10% or more. Searching 26 crossings in all coordinates changed their barriers by about 20% of their mean, and lowered 5 by over 0.1 eV. In a small cell, VASP's HSE06 repeated 172 sums of the two relaxation energies to 0.3% of their mean in the wider gaps, and to 0.5% in the narrower. In one more it ended in another electronic state, and was 55% higher. A barrier that rests on an extended curve is rough. Searching 61 defects again, with three times the random moves, found a lower state at 7 of their 183 stable charges (4%).", "definitions": "Q is the mass-weighted distance along the straight line from the higher charge's minimum (x = 0) to the lower's (x = 1). A charge's relaxation energy is its energy at the other's structure above its own minimum. Its phonon energy is from the cell's curvature along Q about that minimum, and its Huang–Rhys factor counts the phonons in its relaxation. A barrier on the curves is the least classical energy at which the two states meet, with the carrier at its band's edge. Tunnelling or a crossing off the line can make a real activation energy far lower, and a repulsive centre's field adds to it. Marcus's is (released − λ)²/4λ, for the mean relaxation energy λ, where the two are within twofold. A capture is inverted if it releases more than the final charge's relaxation energy. Light's energies are vertical ones, between the level and that band's edge. They're given where they lie in the gap and both charges keep the carrier on the defect, and don't show that it glows. A width is at half height, for a Gaussian. It takes one vibration along the line for all those in the cell, and so is narrower than they would give wherever soft and stiff ones both take part. A cross-section is for direct capture by many phonons alone, into one final structure, and is the coefficient over √(3kT/m), with the density-of-states mass. It leaves out capture through excited or hydrogen-like states, other vibrations, Auger capture and light, so a real one can be far larger. The carrier is taken to be in its band, though many oxides trap holes by themselves. A host's atom between the sites, with an empty site beside it, has sometimes just swung aside by about 1 Å, with its bonds whole. A small v is a vacancy.", "notes_with_values_in_HSE06_unless_they_name_another_method": ["Some of these results are doubtful; see the notes after them."], "band_gap_eV": {"HSE06": 7.82, "DD-r²SCAN": 10.58, "HISS": 8.97, "r²SCAN": 6.61}, "level_above_valence_band_eV": {"HSE06": 0.49, "DD-r²SCAN": 2.22, "HISS": 1.08, "r²SCAN": -0.03}, "distance_between_the_minima_u½Å": {"HSE06": 2.39, "DD-r²SCAN": 2.5, "HISS": 2.49, "r²SCAN": 1.22}, "longest_move_of_an_atom_Å": {"HSE06": 0.19, "DD-r²SCAN": 0.21, "HISS": 0.21, "r²SCAN": 0.08}, "part_of_each_relaxation_energy_from_ions_beyond_the_cell_eV": 0.33, "states": [{"charge": 1, "net_spin_μB": 1, "structure_in_HSE06": "One Ga lies on a 4-fold site of Si, with 4 O at 1.75 to 1.93 Å. One P lies on a 4-fold site of Si, with 4 O at 1.50 to 1.54 Å. Those two atoms are 3.10 Å apart.", "relaxation_is_a_rough_one_from_an_extended_curve_in": "HSE06 and r²SCAN", "relaxation_energy_eV": {"HSE06": 0.91, "DD-r²SCAN": 1.54, "HISS": 1.34, "r²SCAN": 0.49}, "phonon_energy_meV": {"HSE06": 33, "DD-r²SCAN": 38, "HISS": 37, "r²SCAN": 28}, "Huang_Rhys_factor": {"HSE06": 20.0, "DD-r²SCAN": 34.0, "HISS": 30.0, "r²SCAN": 8.2}}, {"charge": 0, "net_spin_μB": 0, "structure_in_HSE06": "One Ga lies on a 4-fold site of Si, with 4 O at 1.77 to 1.90 Å. One P lies on a 4-fold site of Si, with 4 O at 1.48 to 1.54 Å. Those two atoms are 3.19 Å apart.", "relaxation_energy_eV": {"HSE06": 1.46, "DD-r²SCAN": 1.78, "HISS": 1.74, "r²SCAN": 0.55}, "phonon_energy_meV": {"HSE06": 44, "DD-r²SCAN": 48, "HISS": 48, "r²SCAN": 35}, "Huang_Rhys_factor": {"HSE06": 29.0, "DD-r²SCAN": 33.0, "HISS": 32.0, "r²SCAN": 9.0}}], "electron_capture": {"reaction": "Ga_Si–P_Si(+1) + e⁻ → Ga_Si–P_Si(0)", "centre": "attractive", "energy_released_eV": {"HSE06": 7.34, "DD-r²SCAN": 8.36, "HISS": 7.89, "r²SCAN": 6.64}, "barrier_rests_on_an_extended_curve_in": "r²SCAN", "barrier_on_the_curves_eV": {"HSE06": "over 2.5", "DD-r²SCAN": "over 2.5", "HISS": "over 2.5", "r²SCAN": "over 2.5"}, "Marcus's_barrier_eV": {"HSE06": "over 2.5", "DD-r²SCAN": "over 2.5", "HISS": "over 2.5", "r²SCAN": "over 2.5"}, "emitted_light_eV": {"HSE06": 5.87, "DD-r²SCAN": 6.58, "HISS": 6.15, "r²SCAN": 6.09}, "its_width_at_0_K_eV": {"HSE06": 0.71, "DD-r²SCAN": 0.75, "HISS": 0.75, "r²SCAN": 0.53}, "absorbed_light_that_frees_the_carrier_eV": {"DD-r²SCAN": 9.9}, "doubts_on_the_cross_section": "In HSE06 the capture releases over three times its relaxation energy, where one vibration gives far too little, and other routes usually take over. An attractive centre often captures much faster through its hydrogen-like states.", "direct_multiphonon_cross_section_at_300_K_cm²": {"HSE06": "under 1e-24", "DD-r²SCAN": "under 1e-24", "HISS": "under 1e-24", "r²SCAN": "under 1e-24"}, "in_HSE06": {"coupling_eV_per_u½Å": 0.0047, "coupling_taken_at": "Ga_Si–P_Si(+1)", "Sommerfeld_factor_at_300_K": 25.0}}, "hole_capture": {"reaction": "Ga_Si–P_Si(0) + h⁺ → Ga_Si–P_Si(+1)", "centre": "neutral", "energy_released_eV": {"HSE06": 0.49, "DD-r²SCAN": 2.22, "HISS": 1.08, "r²SCAN": -0.03}, "barrier_rests_on_an_extended_curve_in": "HSE06, DD-r²SCAN, HISS and r²SCAN", "barrier_on_the_curves_eV": {"HSE06": 0.07, "HISS": 0.03}, "Marcus's_barrier_eV": {"HSE06": 0.1, "DD-r²SCAN": 0.05, "HISS": 0.03, "r²SCAN": 0.15}, "emitted_light_eV": {"DD-r²SCAN": 0.68}, "absorbed_light_that_frees_the_carrier_eV": {"HSE06": 1.95, "DD-r²SCAN": 4.0, "HISS": 2.82, "r²SCAN": 0.52}, "doubts_on_the_cross_section": "A value over 1.0e-14 cm² passes what s-wave scattering allows at 300 K, so it only shows that the capture is very fast.", "direct_multiphonon_cross_section_at_300_K_cm²": {"HSE06": 4.5e-15, "DD-r²SCAN": 3e-15, "HISS": 1.1e-14, "r²SCAN": 4.4e-17}, "its_range_among_the_hybrids_in_decades": 0.6, "in_HSE06": {"coupling_eV_per_u½Å": 0.031, "coupling_taken_at": "Ga_Si–P_Si(+1)", "Sommerfeld_factor_at_300_K": 1.0, "coefficient_at_300_K_cm³_per_s": 2.6e-08, "cross_section_cm²": {"150 K": 5.5e-15, "450 K": 4.3e-15}, "its_activation_energy_near_300_K_eV": 0.0}}, "agreement_between_methods": {"the_level_lies": {"in the gap's lower half": "HSE06, DD-r²SCAN and HISS", "outside the gap": "r²SCAN"}, "the_lower_barrier_on_the_curves_is": {"the hole's": "HSE06, DD-r²SCAN, HISS and r²SCAN"}, "the_electron's_capture_is": {"inverted": "HSE06, DD-r²SCAN, HISS and r²SCAN"}, "the_hole's_capture_is": {"not inverted": "HSE06, HISS and r²SCAN", "inverted": "DD-r²SCAN"}, "range_of_λ_among_the_hybrids_as_percent_of_its_mean": 32}, "atoms_in_HSE06": {"orbital_that_takes_the_carrier": "By Löwdin's projections at x = 0.5 and one k-point, which can make like atoms differ, it has 60% on O7 (mostly p), 11% on O5 (mostly p) and 10% on O9 (mostly p), and 5% on the half of the atoms that is furthest from the defect.", "bonds_and_near_distances_that_change_most_Å_from_+1_to_0": ["O7–Ga1 1.928 → 1.774", "O7–Si1 1.693 → 1.578", "O1–Ga1 1.841 → 1.900", "O10–Si1 1.586 → 1.622", "Si1–O8 1.584 → 1.620", "Si2–O9 1.634 → 1.599"], "columns": "atom | place at x = 0, in Å from the defect's middle | move to x = 1, in Å | moments at x = 0 and 1, in μB | Bader charges likewise", "nearest_atoms": ["Ga1 | -0.73 0.96 -0.97 | -0.09 0.16 0.02 | 0.01 0.00 | 2.07 2.08", "P1 | 0.73 -0.96 0.97 | 0.00 0.04 -0.04 | 0.00 0.00 | 3.95 3.94", "O1 | 0.26 0.37 0.46 | 0.01 0.02 -0.05 | 0.00 0.00 | -1.51 -1.52", "O2 | 2.12 -0.78 1.57 | 0.01 0.02 -0.03 | 0.00 0.00 | -1.64 -1.64", "O3 | 0.79 -2.00 -0.16 | 0.00 0.00 -0.01 | 0.00 0.00 | -1.63 -1.63", "O4 | -0.22 -1.49 2.06 | 0.01 0.03 -0.02 | 0.00 0.00 | -1.63 -1.63", "O5 | 0.30 1.77 -2.14 | 0.03 -0.09 -0.06 | 0.06 0.00 | -1.48 -1.53", "O6 | -1.87 -0.25 -1.51 | 0.03 0.01 0.02 | 0.00 0.00 | -1.50 -1.53", "O7 | -1.80 2.35 -0.18 | -0.01 0.04 -0.04 | 0.77 0.00 | -0.91 -1.53", "Si1 | -1.72 3.57 1.00 | -0.03 -0.09 -0.07 | 0.02 0.00 | 3.34 3.34", "O8 | -0.24 3.67 1.57 | -0.03 0.00 -0.02 | 0.01 0.00 | -1.67 -1.68", "O9 | -2.73 2.96 2.07 | 0.03 0.05 0.10 | 0.07 0.00 | -1.62 -1.68", "O10 | -2.17 4.88 0.23 | -0.09 0.02 0.12 | 0.04 0.00 | -1.65 -1.67", "Si2 | -4.22 3.16 2.72 | 0.03 0.03 0.02 | 0.00 0.00 | 3.35 3.35"]}, "curves_in_HSE06": {"columns": "x | Q in u½Å | the cell's energy in eV above its own minimum, of Ga_Si–P_Si(+1) | of Ga_Si–P_Si(0). Brackets mark a point that the curve leaves out, as one charge's electrons are changing their state there or before it, and a dash one that wasn't obtained.", "points": ["-1.87 | -4.47 | 2.598 | 7.516", "-1.37 | -3.27 | 1.397 | 5.367", "-0.89 | -2.14 | 0.599 | 3.616", "-0.45 | -1.07 | 0.150 | 2.233", "0.00 | 0.00 | 0.000 | 1.130", "0.25 | 0.60 | 0.045 | 0.658", "0.50 | 1.20 | 0.168 | 0.303", "0.75 | 1.80 | 0.335 | 0.078", "1.00 | 2.39 | (0.502) | 0.000", "1.34 | 3.20 | (0.779) | 0.155", "1.66 | 3.97 | – | 0.617", "1.97 | 4.73 | – | 1.417", "2.29 | 5.49 | – | 2.620"]}, "host_crystal": {"primitive_cell_Å": ["4.9192 0.0000 0.0000", "-2.4596 4.2602 0.0000", "0.0000 0.0000 5.4160"], "supercell_matrix": [[-2, 1, 0], [-2, -3, 0], [2, 1, 2]], "nearest_image_Å": 13, "means_over_directions_in_r²SCAN": {"optical_permittivity": 2.4, "static_permittivity": 4.5, "mean_longitudinal_optical_phonon_meV": 124}, "masses_of_one_band_and_valley_in_HSE06": {"electron": {"density_of_states": 0.49, "harmonic_mean": 0.49}, "hole": {"density_of_states": 4.2, "harmonic_mean": 3.0}}}, "notes_on_the_results": {"notes_with_values_in_HSE06_unless_they_name_another_method": ["In HISS the carrier changes its orbital on the defect between the minima. The curves keep to one orbital, so barriers beyond that change are less sure.", "In r²SCAN the level lies outside the gap, so one of the two charges would give up its carrier to a band.", "A level that involves a strongly relaxed state can depend on the cell. "]}, "run_times": ["HSE06 relaxation and search for lower electronic states in our DFT code, 3 runs (144 atoms): 17 to 30 s each on one H100.", "HSE06 in our DFT code: both charges' relaxations, the points of both curves, and the searches for lower electronic states (144 atoms): 128 s on one H100.", "HSE06 relaxation of the perfect supercell, and band edges in the primitive cell, in our DFT code (144 atoms): 15 s on one H200.", "HSE06 electron–phonon couplings with the band edges in our DFT code (144 atoms): 119 s on one H100.", "DD-r²SCAN in our DFT code: both charges' relaxations, the points of both curves, and the searches for lower electronic states (144 atoms): 202 s on one H100.", "DD-r²SCAN relaxation of the perfect supercell, and band edges in the primitive cell, in our DFT code (144 atoms): 14 s on one H200.", "HISS in our DFT code: both charges' relaxations, the points of both curves, and the searches for lower electronic states (144 atoms): 185 s on one H100.", "HISS relaxation of the perfect supercell, and band edges in the primitive cell, in our DFT code (144 atoms): 24 s on one H200.", "r²SCAN in our DFT code: both charges' relaxations, the points of both curves, and the searches for lower electronic states (144 atoms): 625 s on 32 vCPUs (Intel Xeon 6975P-C).", "r²SCAN relaxation of the perfect supercell, and band edges in the primitive cell, in our DFT code (144 atoms): 10 s on 32 vCPUs (AMD EPYC)."]}